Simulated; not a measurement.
{"formula": "Tl3YBi2Te6", "space_group": "C2/m", "property": "relaxed structure and formation energy", "method": {"name": "r²SCAN+rVV10", "program": "dft"}, "notes": ["A learned potential took the relaxation's first steps, and DFT finished it. No distortion of lower symmetry was looked for, except any that an order of spins or orbitals brings, so the crystal may be unstable against one.", "The values with spin–orbit coupling rest on a further run, with no atom moved. All the others leave it out. In our tests on four compounds of Pb, formation energies lay 0.12 eV per atom below measured enthalpies on average without the coupling, and 0.03 below with it.", "The hull is built from a list of measured and predicted phases of these elements, in the same method. Most of those were relaxed by a learned potential and then loosely by DFT, which in a few left the potential's cell as it was.", "In our tests the cohesive energies of 22 transition metals missed by 0.4 eV per atom on average, and a compound carries its elements' errors in proportion.", "Without spin–orbit coupling, which lowers free atoms of Tl, Pb, Bi and Po, the cohesive energy is too high.", "A label such as Tl1 counts that element's sites, in the structure's order.", "Our list of phases has no other structure of this formula, so none was compared.", "Its two gaps alone don't show whether spin–orbit coupling has inverted the bands.", "Without spin–orbit coupling, the gap in r²SCAN+rVV10 of a compound of Pb, Bi or Po can be far wider than the real one, as it is in PbTe and Bi₂Te₃.", "With spin–orbit coupling a gap in r²SCAN+rVV10 is usually too narrow, unless the bands are inverted, so it needn't be nearer the real one than the gap without."], "structure": {"cell": {"a": 7.784, "b": 13.483, "c": 8.335, "beta": 108.13}, "sites": [["Tl", "2a", 0, 0, 0], ["Tl", "4g", 0, 0.333, 0], ["Y", "2d", 0, 0.5, 0.5], ["Bi", "4h", 0, 0.1664, 0.5], ["Te", "4i", 0.2446, 0, 0.7204], ["Te", "8j", 0.2383, 0.3355, 0.7216]], "relaxed_in": "r²SCAN+rVV10", "before_relaxation": {"source": "a calculated one from the Alexandria database", "space_group": "C2/m", "cell": {"a": 7.873, "b": 13.642, "c": 8.459, "beta": 108.09}, "sites": [["Tl", "2a", 0, 0, 0], ["Tl", "4g", 0, 0.3325, 0], ["Y", "2d", 0, 0.5, 0.5], ["Bi", "4h", 0, 0.1661, 0.5], ["Te", "4i", 0.2442, 0, 0.7173], ["Te", "8j", 0.2369, 0.3358, 0.7182]]}}, "values": {"formation_energy_eV_per_atom": -0.639, "energy_above_hull_meV_per_atom": 6, "cohesive_energy_eV_per_atom": 3.27, "band_gap_eV": 0.88, "gap_is_direct": false, "least_direct_gap_eV": 1.24, "density_g_per_cm3": 7.53, "volume_Å3_per_atom": 34.64, "magnetic_order": "none", "formation_energy_with_spin_orbit_eV_per_atom": -0.567, "band_gap_with_spin_orbit_eV": 0.19, "least_direct_gap_with_spin_orbit_eV": 0.57, "dimensions_of_bonding": 3, "is_polar": false, "nearest_neighbours_Å": {"Y–Te": 3.1, "Bi–Te": 3.14, "Tl–Te": 3.39}, "neighbours": {"Tl1": "6 Te (4 at 3.39 and 2 at 3.44 Å) [TlTe₆ octahedron, angles 82 to 98°]", "Tl2": "6 Te (2 at 3.39, 2 at 3.40 and 2 at 3.43 Å) [TlTe₆ octahedron, angles 82 to 98°]", "Y": "6 Te at 3.10 Å [YTe₆ octahedron]", "Bi": "6 Te (2 at 3.14 and 4 at 3.15 Å) [BiTe₆ octahedron]", "Te1": "1 Y at 3.10 Å, 2 Bi at 3.14 Å and 3 Tl (2 at 3.40 and 1 at 3.44 Å)", "Te2": "1 Y at 3.10 Å, 2 Bi at 3.15 Å and 3 Tl (2 at 3.39 and 1 at 3.43 Å)"}, "lowest_mixture_of_other_formulas": [{"formula": "TlBiTe2", "space_group": "R-3m", "share_of_atoms": 0.667, "formation_energy_eV_per_atom": -0.345, "structure_is_from": "the Materials Project"}, {"formula": "TlYTe2", "space_group": "R-3m", "share_of_atoms": 0.333, "formation_energy_eV_per_atom": -1.244, "structure_is_from": "the Materials Project"}], "energy_above_that_mixture_meV_per_atom": 6}, "notes_on_the_results": {"notes": ["Through its 6 Te, each Tl shares edges with 6 Tl, 2 Y and 4 Bi, and corners with 2 Y and 4 Bi. Through its 6 Te, Y shares edges with 6 Tl and 6 Bi, and corners with 6 Tl. Through its 6 Te, Bi shares edges with 6 Tl, 3 Y and 3 Bi, and corners with 6 Tl.", "The formation energy is relative to hcp Tl, hcp Y (ferromagnetic in r²SCAN+rVV10, unlike the real metal; the moments lower that metal by about 40 meV per Y atom), rhombohedral Bi and trigonal Te.", "No moments survive from a start with parallel spins.", "The band gap is indirect, from a point near k = (0, 0.18, 0.5) to the zone-boundary point k = (0, 1, 0). The least direct gap lies at a point near k = (0, 0.32, 0.5). Here k is in the reciprocal axes of the conventional cell."], "on_the_method": {"known_error": "On compounds with a large volume per atom in our tests, it missed measured formation enthalpies by 0.06 eV per atom and volumes by 1.7% on average. Its competing phases and elements may have used any of our builds. Put on one zero, their energies agreed within 0.13 meV per atom in nine of ten, but about one magnetic run in fifty ended in another state."}}, "run_times": {"relaxation_and_ground_state": ["The learned potential PET-MAD, first guess at the structure, which DFT may not use (12 atoms): 8 s on 4 vCPUs (AMD EPYC).", "r²SCAN+rVV10 single point, 2 runs (12 atoms): 21 s (30 k-points) and 29 s (3×3×3 k-mesh, spin-polarised) on 4 vCPUs (Intel Xeon).", "r²SCAN+rVV10 relaxation, 2 runs (12 atoms): 15 s (100 k-points, 2 steps) and 21 s (3×3×3 k-mesh, 6 steps) on 16 vCPUs (Intel Xeon).", "r²SCAN+rVV10 single point with band energies, 3 runs (12 atoms, 63 k-points): from 19 s (bands at 20 k-points) to 29 s (bands at 119 k-points) on 16 vCPUs (Intel Xeon), summing to 69 s.", "r²SCAN+rVV10+SOC single point with band energies, 2 runs (12 atoms, 30 k-points): 32 s (with a search for the band edges over many further k-points) and 37 s (bands at 12 k-points) on 16 vCPUs (Intel Xeon).", "Together these used 50 vCPU-minutes."]}}